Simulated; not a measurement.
{"formula": "Cs2PdSb2", "space_group": "Cmcm", "property": "band gap", "method": {"name": "HSE06, without phonons or spin–orbit coupling, but for the values that name the coupling", "program": "dft", "known_error": "In our tests on nine compounds of Pd, Pt or Ir without moments, none an oxide, fluoride or chloride, HSE06 missed the measured gap by 0.3 eV on average, either way."}, "notes": ["HSE06's band edges were sought on its k-mesh, at points where the ground state's bands lie at or near their edges, and where its own levels pointed to a narrower gap. So a place that symmetry doesn't fix is usually taken from those bands, and is only rough.", "The change that spin–orbit coupling makes to the gap is from HSE06 made self-consistent with it.", "Coordinates of k are in the reciprocal axes of the conventional cell."], "values": {"band_gap_eV": 1.25, "gap_type": "indirect", "valence_top_at": "zone-boundary point k = (0, 0, 0.5)", "conduction_bottom_at": "near k = (0.55, 0, 0.32)", "least_direct_gap_eV": 1.47, "least_direct_gap_at": "Γ", "band_gap_with_spin_orbit_eV": 1.25, "least_direct_gap_with_spin_orbit_eV": 1.42}, "structure": {"cell": {"a": 7.532, "b": 15.06, "c": 6.772}, "sites": [["Cs", "4c", 0, 0.1988, 0.25], ["Cs", "4c", 0, 0.6036, 0.25], ["Pd", "4a", 0, 0, 0], ["Sb", "8g", 0.1851, 0.8992, 0.25]], "relaxed_in": "r²SCAN+rVV10", "starting_structure": "a calculated one from the Materials Project"}, "ground_state": {"method": "r²SCAN+rVV10", "program": "dft", "energy_above_hull_meV_per_atom": 0, "band_gap_eV": 0.94, "band_gap_with_spin_orbit_eV": 0.94, "magnetic_order": "none"}, "run_times": {"this_property": ["HSE06 single point with band energies, 2 runs (10 atoms): 23 s (3×3×3 k-mesh, bands at 2 k-points) and 44 s (48 k-points, bands at 4 k-points) on 16 vCPUs (AMD EPYC).", "HSE06+SOC single point with band energies (10 atoms, 3×3×3 k-mesh, bands at 2 k-points): 1.9 min on 32 vCPUs (AMD EPYC).", "Together these used 78 vCPU-minutes."]}}